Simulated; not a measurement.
{"formula": "Gd2Cu2O2TeSe", "space_group": "P4mm", "property": "band gap", "method": {"name": "HSE06, without phonons or spin–orbit coupling, but for the values that name the coupling", "program": "our DFT code", "known_error": "In our tests on 80 compounds of Cu or Ag, HSE06 missed the measured gap by 0.35 eV on average, and was usually too narrow."}, "notes": ["That is with the moments along c, and is only an estimate, since a magnet's band edges may be other states in the two methods.", "The remaining notes are on the crystal's structure and ground state.", "r²SCAN can choose the wrong magnetic order, or give one to a crystal that really has none."], "caution": "The crystal's structure or ground state is in some doubt; see the notes after the results.", "values": {"band_gap_eV": 1.99, "gap_type": "direct", "valence_top_at": "Γ", "conduction_bottom_at": "Γ", "least_direct_gap_eV": 1.99, "band_gap_with_spin_orbit_eV": 1.84}, "structure": {"cell": {"a": 3.966, "c": 9.062}, "sites": [["Gd", "1a", 0, 0, 0], ["Gd", "1b", 0.5, 0.5, 0.2498], ["Cu", "2c", 0.5, 0, 0.6534], ["O", "2c", 0.5, 0, 0.1254], ["Te", "1a", 0, 0, 0.4578], ["Se", "1b", 0.5, 0.5, 0.8194]], "relaxed_in": "r²SCAN", "starting_structure": "a calculated one from the Open Quantum Materials Database"}, "ground_state": {"method": "r²SCAN", "program": "our DFT code", "energy_above_hull_meV_per_atom": 49, "band_gap_eV": 1.47, "band_gap_with_spin_orbit_eV": 1.32, "magnetic_order": "ferrimagnetic", "kind_of_order_is_decided_in_this_method": false}, "repeats": [{"of": "relaxation and ground state", "report": ["VASP relaxed Gd₂Cu₂O₂TeSe again in r²SCAN, from our DFT code's structure but with its own starting spins, with VASP's own PAW files and energies of the elements. Our DFT code's values are in brackets.", "It has space group P4mm, with a = 3.968 Å (3.966 Å), c = 9.053 Å (9.062 Å), and no atom shifted by more than 0.004 Å within the cell.", "Formation energy: −2.071 eV per atom (−2.064).", "Volume: 17.81 Å³ per atom (17.82).", "Gap in HSE06: 1.97 eV (1.99).", "Gap in r²SCAN: 1.45 eV (1.47).", "Net moment: 0.00 μB per formula unit (0.00).", "Largest site moment: 6.85 μB (6.85).", "Magnetism: undecided, since the lowest states are too close to rank with confidence. One has a net moment of 7.0 μB per formula unit, and the results here are for another, which is ferrimagnetic, with no net moment. Its opposed Gd moments are equal, as in an antiferromagnet, and it counts as ferrimagnetic only because no symmetry relates their sites. Spins are opposed in all of the Gd1–Gd2 pairs at 3.60 Å and in none of the Gd1–Gd1 pairs at 3.97 Å. The moments within atomic spheres, whose radii are about 0.4 of each atom's shortest bond and so grow with it, are Gd1 6.85, Gd2 −6.85 μB.", "No state is clearly lower than this one, of those found from eight collinear starts. On the structure relaxed from parallel spins, rougher runs with fewer k-points give the states these energies in meV per Gd, by the share of pairs that are opposed: all of Gd1–Gd2 at 3.60 Å, none of Gd1–Gd1 at 3.97 Å and none of Gd1–Gd2 at 7.35 Å, −5.0; this order (all of Gd1–Gd2 at 3.60 Å, none of Gd1–Gd1 at 3.97 Å and all of Gd1–Gd2 at 7.35 Å), −4.7; half of Gd1–Gd2 at 3.60 Å, all of Gd1–Gd1 at 3.97 Å and half of Gd1–Gd2 at 7.35 Å, −4.6; parallel, 0. With the full k-points, and relaxed only where that promised a gain, this state lies 4.8 meV per Gd below parallel spins. Relaxing this order promised next to no gain, so its structure is the one to which the parallel start relaxed. The list leaves out further states, from −3.7 up.", "For the gap, VASP ran HSE06 on a coarse k-mesh. Its gap is corrected by the change in our DFT code's from that mesh to the ground state's, which is −0.02 eV."], "run_times": {"this_calculation": ["The learned potential PET-OMat, finite-difference Hessian to precondition DFT's relaxation (8 atoms): 11 s on 4 vCPUs (Intel Xeon).", "Our DFT code, HSE06 single point with band energies (8 atoms, 16 k-points, bands at 1 k-point, spin-polarised): 15 s on 16 vCPUs (Intel Xeon)."]}}], "notes_on_the_results": {"notes": ["Both edges belong to the spin of the positive moments.", "The gap with spin–orbit coupling is HSE06's, less the 0.15 eV that the coupling takes from the gap in r²SCAN on this structure.", "The remaining notes are on the crystal's structure and ground state.", "The magnetic order is undecided, since the lowest states are too close to rank with confidence. Its opposed Gd moments are equal, as in an antiferromagnet, and it counts as ferrimagnetic only because no symmetry relates their sites."]}, "run_times": {"this_property": ["Our DFT code, HSE06 single point with band energies (8 atoms, 64 k-points, bands at 2 k-points, spin-polarised): 26 s on 16 vCPUs (Intel Xeon)."]}}